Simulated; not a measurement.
{"material": "amorphous Si₆₈Zn₃₂ oxide", "family": "silicate glasses and oxynitrides", "design": {"base": "Si", "second": "Zn", "second_percent": 32, "third": null, "third_percent": 0, "fourth": null, "fourth_percent": 0, "nitrogen": 0}, "nominal_atomic_percent": {"O": 62.69, "Si": 25.37, "Zn": 11.94}, "method": "One cell of this glass, which learned potentials quenched from the melt and DFT then relaxed. One cell's values scatter about the glass's. Springs kept the hot anions from pairing. So fast a quench leaves more disorder than a real glass has, and the composition may really crystallise or unmix. VASP then calculated the cells in r²SCAN+rVV10 at one k-point, without spin. A learned potential proposes how the ions follow a strain or a field, and directions in which it slides are pinned. That can leave one cell's modulus a fifth too high. The moduli are Voigt's averages, an upper bound. Neighbours are counted within 1.32 times the cation's usual distance to its three nearest anions, and their means are over the cations. The mean bond length averages each kind of bond's median. The formation energy is from the elements' crystals and molecules, with no correction. The electrons' responses are plain r²SCAN's. The spectrum is of independent electrons on a finer mesh, with the empty bands raised by HSE06's shift. Tauc's line is fitted where α is 30,000 to 200,000 per cm, and no gap is given where it ends well below the cells' lowest transitions. The index is at 633 nm, from ε∞ in a finite field, with that spectrum's dispersion.", "check_against_measurements": {"summary": "Against measurements on dense films and bulk glasses of oxides and oxynitrides, this method's mean error, and its root-mean-square error in a change, were: density 1% low and 5% (45 cases); Young's modulus 18% low and 21% (29 cases); index 1% high and 3% (34 cases); dielectric constant κ 3% low and 37% (76 cases); Tauc gap 13% low and 23% (31 cases, and 1 with no value). Over amorphous materials of all sorts, they were 1% high and 2% for 50 bond lengths, and 1% high and 13% for 53 coordination numbers. No formation energy or thermal conductivity was compared.", "properties": {"density": {"bar": "met", "least_change_taken_as_resolved": "12%"}, "Young's modulus": {"bar": "missed, with an error in a change of 21% (23% among films), against a bar of 11% and 64% for predicting no change", "least_change_taken_as_resolved": "26%"}, "refractive index": {"bar": "missed, with an error in a change of 4.1% among films, against a bar of 3.5% and 19% for predicting no change", "least_change_taken_as_resolved": "7%"}, "dielectric constant κ": {"bar": "missed, with an error in a change of 37% (45% among films), against a bar of 15% and 90% for predicting no change", "least_change_taken_as_resolved": "57%"}, "Tauc gap": {"bar": "missed, with an error in a change of 23%, against a bar of 9% and 39% for predicting no change", "least_change_taken_as_resolved": "26%"}, "mean bond length": {"bar": "missed, with an error in a change of 2.7% among films, against a bar of 2% and 22% for predicting no change", "least_change_taken_as_resolved": "4%"}, "mean coordination number": {"bar": "missed, with an error in a change of 13% (15% among films), against a bar of 10% and 69% for predicting no change", "least_change_taken_as_resolved": "17%"}}}, "atoms_in_the_cell": {"O": 64, "Si": 26, "Zn": 12}, "density_g_per_cm3": 2.763, "youngs_modulus_gpa": 50.997, "mean_coordination": 3.868, "mean_bond_length_angstrom": 1.711, "formation_energy_ev_per_atom": -2.59, "static_dielectric_constant": 5.048, "refractive_index": 1.535, "tauc_gap_ev": 4.335, "bulk_modulus_gpa": 28.958, "shear_modulus_gpa": 21.134, "electronic_dielectric_constant": 2.321, "hse06_gap_between_levels_at_gamma_ev": 4.571, "failures": [], "structure_from_the_learned_potential": {"cubic_cell_side_angstrom": 11.501, "positions_angstrom": {"O": [[6.631, 1.803, 2.432], [10.898, 10.131, 11.032], [9.797, 4.461, 2.849], [1.185, 2.317, 6.569], [2.493, 4.454, 1.804], [3.152, 3.321, 7.71], [4.132, 0.914, 0.489], [2.489, 10.103, 10.091], [2.085, 9.56, 7.5], [8.531, 3.005, 1.08], [9.578, 0.891, 9.636], [5.347, 9.607, 6.614], [5.411, 4.845, 8.91], [10.912, 1.052, 5.028], [7.237, 4.323, 2.966], [1.807, 2.081, 0.876], [8.361, 5.633, 0.892], [4.712, 5.843, 1.37], [2.143, 4.566, 5.574], [5.619, 6.887, 10.613], [11.089, 9.462, 5.814], [10.765, 3.255, 9.76], [8.82, 7.864, 10.943], [0.516, 3.072, 2.906], [8.755, 6.732, 4.092], [6.923, 9.834, 4.386], [10.236, 5.722, 10.541], [6.104, 2.737, 4.819], [7.752, 5.718, 9.765], [10.661, 8.751, 8.2], [3.139, 5.799, 8.271], [8.265, 0.322, 0.984], [1.948, 11.03, 0.978], [0.231, 4.157, 0.515], [3.907, 0.633, 7.71], [3.085, 6.342, 10.919], [1.101, 5.108, 9.701], [9.052, 10.707, 7.146], [4.203, 7.339, 6.41], [4.18, 8.63, 8.754], [4.368, 3.526, 0.199], [0.755, 1.133, 9.305], [3.145, 0.937, 2.916], [6.497, 1.955, 11.327], [10.36, 2.099, 7.469], [5.595, 6.519, 4.295], [6.257, 7.272, 8.081], [4.797, 11.435, 4.805], [1.683, 7.693, 9.2], [5.999, 2.404, 7.39], [4.209, 8.342, 0.831], [8.946, 8.137, 6.306], [4.724, 3.612, 2.806], [10.776, 3.641, 5.231], [4.836, 4.511, 6.389], [0.462, 5.511, 3.778], [4.364, 8.878, 4.315], [3.382, 2.189, 5.187], [0.542, 6.719, 5.954], [7.458, 4.488, 6.207], [2.294, 11.242, 5.161], [4.516, 1.99, 9.615], [2.796, 6.756, 4.341], [6.394, 0.216, 8.787]], "Si": [[11.108, 2.243, 6.034], [4.191, 4.65, 7.861], [1.26, 3.458, 1.523], [2.621, 9.027, 8.926], [6.194, 3.543, 6.23], [5.07, 8.19, 7.465], [7.535, 1.707, 1.069], [5.311, 1.256, 8.32], [2.756, 0.861, 1.361], [8.506, 4.399, 1.906], [4.301, 7.283, 4.757], [3.39, 0.719, 4.482], [6.283, 6.185, 9.327], [9.822, 9.36, 6.909], [10.747, 1.821, 9.028], [8.754, 6.283, 10.94], [1.543, 5.928, 4.922], [11.088, 4.133, 3.712], [5.456, 9.928, 4.92], [2.515, 3.133, 6.158], [4.916, 2.1, 11.189], [4.085, 4.385, 1.553], [4.424, 6.917, 0.19], [11.31, 4.551, 10.511], [6.176, 3.095, 3.271], [2.255, 6.204, 9.561]], "Zn": [[3.108, 9.666, 0.416], [8.195, 0.163, 8.441], [10.164, 6.875, 5.336], [3.427, 10.625, 6.67], [2.471, 1.591, 8.626], [7.278, 5.685, 4.727], [0.912, 11.127, 10.648], [0.392, 11.026, 5.253], [7.964, 8.36, 4.572], [0.713, 8.279, 7.044], [10.161, 8.714, 10.013], [9.536, 11.299, 11.352]]}}, "structure_relaxed_by_dft": {"cubic_cell_side_angstrom": 11.512, "positions_angstrom": {"O": [[6.612, 1.81, 2.422], [10.898, 10.117, 11.022], [9.802, 4.447, 2.858], [1.184, 2.311, 6.565], [2.498, 4.48, 1.799], [3.154, 3.325, 7.709], [4.13, 0.921, 0.476], [2.515, 10.132, 10.094], [2.095, 9.566, 7.511], [8.53, 2.998, 1.088], [9.59, 0.89, 9.667], [5.36, 9.609, 6.618], [5.408, 4.853, 8.913], [10.899, 1.061, 5.032], [7.239, 4.322, 2.971], [1.815, 2.103, 0.884], [8.364, 5.619, 0.888], [4.731, 5.855, 1.375], [2.139, 4.567, 5.573], [5.65, 6.884, 10.627], [11.104, 9.471, 5.823], [10.802, 3.252, 9.78], [8.805, 7.858, 10.954], [0.532, 3.091, 2.929], [8.783, 6.725, 4.104], [6.923, 9.832, 4.383], [10.239, 5.719, 10.551], [6.101, 2.74, 4.822], [7.764, 5.699, 9.767], [10.671, 8.735, 8.201], [3.129, 5.802, 8.276], [8.275, 0.319, 1.001], [1.952, 11.048, 0.965], [0.218, 4.168, 0.535], [3.899, 0.633, 7.711], [3.119, 6.347, 10.927], [1.11, 5.125, 9.742], [9.088, 10.729, 7.191], [4.21, 7.342, 6.424], [4.193, 8.629, 8.764], [4.38, 3.533, 0.201], [0.755, 1.119, 9.315], [3.156, 0.942, 2.907], [6.505, 1.946, 11.331], [10.378, 2.103, 7.489], [5.626, 6.558, 4.312], [6.274, 7.278, 8.093], [4.793, 11.443, 4.812], [1.698, 7.71, 9.227], [5.984, 2.41, 7.391], [4.237, 8.367, 0.817], [8.944, 8.16, 6.298], [4.718, 3.626, 2.812], [10.787, 3.652, 5.247], [4.836, 4.523, 6.386], [0.451, 5.529, 3.79], [4.351, 8.891, 4.337], [3.384, 2.193, 5.184], [0.551, 6.729, 5.969], [7.462, 4.488, 6.216], [2.28, 11.263, 5.151], [4.523, 2.001, 9.617], [2.807, 6.757, 4.35], [6.391, 0.214, 8.782]], "Si": [[11.112, 2.248, 6.046], [4.189, 4.66, 7.861], [1.264, 3.478, 1.535], [2.639, 9.039, 8.94], [6.192, 3.546, 6.234], [5.087, 8.196, 7.475], [7.532, 1.702, 1.07], [5.305, 1.257, 8.322], [2.757, 0.871, 1.354], [8.511, 4.393, 1.912], [4.308, 7.293, 4.77], [3.389, 0.723, 4.476], [6.297, 6.182, 9.332], [9.832, 9.37, 6.916], [10.759, 1.817, 9.05], [8.755, 6.273, 10.948], [1.546, 5.934, 4.93], [11.095, 4.144, 3.727], [5.458, 9.937, 4.929], [2.515, 3.134, 6.158], [4.923, 2.105, 11.191], [4.092, 4.4, 1.551], [4.452, 6.932, 0.191], [11.325, 4.556, 10.533], [6.169, 3.098, 3.272], [2.267, 6.215, 9.582]], "Zn": [[3.151, 9.708, 0.407], [8.2, 0.195, 8.453], [10.188, 6.904, 5.351], [3.411, 10.643, 6.659], [2.461, 1.592, 8.624], [7.289, 5.679, 4.728], [0.906, 11.111, 10.645], [0.373, 11.047, 5.246], [7.964, 8.353, 4.546], [0.725, 8.284, 7.059], [10.15, 8.695, 10.005], [9.545, 11.284, 11.385]]}}, "run_times": ["melt and quench on the learned potential PET-MAD-S 1.6, 6 runs (99 to 102 atoms): 4,027 to 5,219 s each on 4 vCPUs (Intel Xeon).", "r²SCAN+rVV10 relaxation in VASP, 6 runs (99 to 102 atoms): 833 to 2,938 s each on 16 vCPUs (AMD EPYC).", "r²SCAN response to a field in VASP, 4 runs (99 to 102 atoms): 897 to 1,929 s each on 16 vCPUs (AMD EPYC, Intel Xeon).", "r²SCAN response to a field in VASP (again, by damped steps, as the Born charges had missed their sum rule) (99 atoms): 2,014 s on 16 vCPUs (AMD EPYC).", "r²SCAN+rVV10 force constants in VASP, 4 runs (99 to 102 atoms): 968 to 1,278 s each on 16 vCPUs (AMD EPYC).", "r²SCAN+rVV10 elastic constants in VASP, 6 runs (99 to 102 atoms): 1,545 to 2,628 s each on 16 vCPUs (AMD EPYC, Intel Xeon).", "HSE06 levels in VASP, 4 runs (99 to 102 atoms): 170 to 263 s each on 16 vCPUs (AMD EPYC, Intel Xeon).", "r²SCAN optical spectrum in VASP, 4 runs (99 to 102 atoms): 448 to 886 s each on 16 vCPUs (AMD EPYC, Intel Xeon)."]}